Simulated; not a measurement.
{"formula": "NaTlIn2I4", "space_group": "P2/m", "property": "orbital make-up of the electronic states", "method": {"name": "r²SCAN+rVV10, with Löwdin's projections of the states", "program": "our DFT code", "known_error": "In our tests on 61 crystals, our DFT code and VASP agreed within 0.05 eV on a centre and 1 point on a share nine times in ten, but another choice of orbitals often changes a share by 10 to 60% of itself, and typically moves a centre by 0.1 eV, or by 0.3 for an early metal's d and 0.7 for a metal's p."}, "notes": ["Our DFT code projects the states on free atoms' orbitals, made orthogonal by Löwdin's method, and our own script averages over energy, so counts and shares are approximate.", "A shell's centre is the mean energy of the middle 80% of its filled states, over all its element's atoms, and its marks are the means around their 10% and 90% points. Its count includes its share of the bonds, so a formally empty shell has one too.", "Energies are from the valence-band top, and states are counted down to −17 eV. A shell may have gaps between its marks, so its centre is a mean and needn't be a level. Weight in a distant band can pull a mark far out, and the centre too.", "The shares of the highest filled and the lowest empty state are means over any states that are degenerate with them. Those within 0.3 eV can differ, since a flatter band nearby can outweigh that state.", "The rest of the states lies in shells that aren't named, such as most elements' outer s, or in no orbital, as between the atoms. Most metals' empty p shells aren't projected on, so their neighbours' counts and shares take in part of that weight.", "These states are calculated without spin–orbit coupling, which would split I 5p, In 5p and Tl 6p.", "The remaining notes are on the crystal's structure and ground state.", "Without spin–orbit coupling, the gap in r²SCAN+rVV10 of a halide of Tl or Pb is typically about 10% too narrow.", "With spin–orbit coupling a gap in r²SCAN+rVV10 is usually too narrow, so it needn't be nearer the real one than the gap without."], "values": {"filled_shells": {"Tl 6s": {"electrons_per_atom": 2.0, "centre_eV": -4.95, "lower_mark_eV": -6.0, "upper_mark_eV": -1.4}, "Tl 6p": {"electrons_per_atom": 1.0, "centre_eV": null, "lower_mark_eV": null, "upper_mark_eV": -1.3}, "In 5s": {"electrons_per_atom": 2.0, "centre_eV": -3.42, "lower_mark_eV": -5.0, "upper_mark_eV": -0.7}, "In 5p": {"electrons_per_atom": 1.0, "centre_eV": null, "lower_mark_eV": null, "upper_mark_eV": -2.3}, "I 5p": {"electrons_per_atom": 5.3, "centre_eV": -2.72, "lower_mark_eV": -4.3, "upper_mark_eV": -1.5}}, "shares_within_0.3_eV_of_the_valence_band_top_percent": {"I 5p": 51, "In 5s": 31, "Tl 6s": 12, "Tl 6p": 3, "In 5p": 1, "the rest": 2}, "shares_within_0.3_eV_of_the_conduction_band_bottom_percent": {"In 5p": 49, "Tl 6p": 29, "I 5p": 6, "the rest": 16}, "shares_of_the_highest_filled_state_percent": {"I 5p": 54, "In 5s": 31, "Tl 6s": 14, "the rest": 1}, "shares_of_the_lowest_empty_state_percent": {"In 5p": 45, "Tl 6p": 37, "I 5p": 1, "the rest": 17}}, "structure": {"cell": {"a": 8.353, "b": 4.768, "c": 8.373, "beta": 108.96}, "sites": [["Na", "1a", 0, 0, 0], ["Tl", "1f", 0, 0.5, 0.5], ["In", "1e", 0.5, 0.5, 0], ["In", "1g", 0.5, 0, 0.5], ["I", "2m", 0.2431, 0, 0.7613], ["I", "2n", 0.2344, 0.5, 0.2323]], "relaxed_in": "r²SCAN+rVV10", "starting_structure": "a calculated one from the Alexandria database"}, "ground_state": {"method": "r²SCAN+rVV10", "program": "our DFT code", "energy_above_hull_meV_per_atom": 51, "magnetic_order": "none"}, "notes_on_the_results": {"notes": ["Part of Tl 6p lies far down, among the s bands, which pull its lower mark down to −12.9 eV, and can pull its centre too, which comes out at −4.43 eV, so neither is given as a value.", "Part of In 5p lies far down, among the s bands, which pull its lower mark down to −12.9 eV, and can pull its centre too, which comes out at −4.33 eV, so neither is given as a value."]}, "run_times": {"this_property": ["Our DFT code, r²SCAN+rVV10 single point with density of states (8 atoms, 96 k-points, 588-point k-mesh for the density of states): 44 s on 16 vCPUs (Intel Xeon)."]}}